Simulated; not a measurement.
{"formula": "AuZn3Ga", "space_group": "P2_1", "property": "relaxed structure and formation energy", "method": {"name": "r²SCAN", "program": "dft", "known_error": "On alloys and other crystals with few anions or none in our tests, it missed measured formation enthalpies by 0.05 eV per atom and volumes by 1.5% on average. Its competing phases and elements may have used any of our builds. Put on one zero, their energies agreed within 0.13 meV per atom in nine of ten, but about one magnetic run in fifty ended in another state."}, "notes": ["A learned potential took the relaxation's first steps, and DFT finished it. No distortion of lower symmetry was looked for, except any that an order of spins or orbitals brings, so the crystal may be unstable against one.", "The values with spin–orbit coupling rest on a further run, with no atom moved. All the others leave it out.", "The hull is built from a list of measured and predicted phases of these elements, in the same method. Most of those were relaxed by a learned potential and then loosely by DFT, which in a few left the potential's cell as it was.", "In our tests the cohesive energies of 22 transition metals missed by 0.4 eV per atom on average, and a compound carries its elements' errors in proportion.", "The states at the Fermi level are averaged over about 0.1 eV.", "A label such as Zn1 counts that element's sites, in the structure's order.", "The formation energy is relative to fcc Au, hcp Zn and α-Ga.", "Our list of phases has no other structure of this formula, so none was compared."], "structure": {"cell": {"a": 4.301, "b": 4.889, "c": 7.756, "beta": 100.47}, "sites": [["Au", "2a", 0.1098, 0, 0.268], ["Zn", "2a", 0.0493, 0.4999, 0.1006], ["Zn", "2a", 0.3164, 0.2911, 0.5532], ["Zn", "2a", 0.4586, 0.305, 0.912], ["Ga", "2a", 0.3647, 0.8204, 0.7052]], "relaxed_in": "r²SCAN", "before_relaxation": {"source": "a calculated one from the Alexandria database", "space_group": "P2_1", "cell": {"a": 4.466, "b": 4.924, "c": 7.76, "beta": 101.64}, "sites": [["Au", "2a", 0.1272, 0, 0.2688], ["Zn", "2a", 0.0575, 0.5055, 0.1019], ["Zn", "2a", 0.2988, 0.3097, 0.5506], ["Zn", "2a", 0.4526, 0.3065, 0.9137], ["Ga", "2a", 0.3444, 0.8276, 0.6966]]}}, "values": {"formation_energy_eV_per_atom": -0.052, "energy_above_hull_meV_per_atom": 92, "cohesive_energy_eV_per_atom": 2.19, "band_gap_eV": 0.0, "states_at_fermi_level_per_eV_per_atom": 0.26, "unenhanced_sommerfeld_coefficient_mJ_per_K2_per_mol_of_atoms": 0.6, "density_g_per_cm3": 9.59, "volume_Å3_per_atom": 16.04, "magnetic_order": "none", "formation_energy_with_spin_orbit_eV_per_atom": -0.061, "band_gap_with_spin_orbit_eV": 0.0, "states_at_fermi_level_with_spin_orbit_per_eV_per_atom": 0.26, "dimensions_of_bonding": 3, "is_polar": true, "nearest_neighbours_Å": {"Zn–Ga": 2.58, "Au–Ga": 2.61, "Zn–Zn": 2.61}, "neighbours": {"Au": "2 Ga at 2.61 and 2.73 Å and 8 Zn at 2.64 to 2.82 Å", "Zn1": "6 Zn at 2.61 to 2.89 Å, 2 Ga at 2.68 and 2.83 Å and 3 Au (2 at 2.76 and 1 at 2.82 Å)", "Zn2": "4 Ga (3 at 2.58 to 2.84 and 1 at 3.24 Å), 3 Au (1 at 2.64, 1 at 2.69 and 1 at 2.79 Å) and 3 Zn (1 at 2.74 and 2 at 3.10 Å)", "Zn3": "7 Zn at 2.61 to 2.86 Å, 2 Au at 2.69 and 2.76 Å and 3 Ga (1 at 2.85, 1 at 2.93 and 1 at 2.97 Å) [anticuboctahedron]", "Ga": "9 Zn at 2.58 to 3.24 Å and 2 Au at 2.61 and 2.73 Å"}, "lowest_mixture_of_other_formulas": [{"formula": "AuZn3", "space_group": "Pm-3n", "share_of_atoms": 0.8, "formation_energy_eV_per_atom": -0.18, "structure_is_from": "the Materials Project"}, {"formula": "Ga", "share_of_atoms": 0.2}], "energy_above_that_mixture_meV_per_atom": 92}, "notes_on_the_results": {"notes": ["No lower state came from starting with parallel spins."]}, "run_times": {"relaxation_and_ground_state": ["The learned potential PET-MAD, first guess at the structure, which DFT may not use (10 atoms): 11 s on 4 vCPUs (AMD EPYC).", "r²SCAN single point, 2 runs (10 atoms): 27 s (75 k-points, spin-polarised) and 28 s (192 k-points, light settings) on 4 vCPUs (Intel Xeon).", "r²SCAN single point, 3 runs (10 atoms): from 10 s (192 k-points, spin-polarised, light settings) to 15 s (540 k-points) on 16 vCPUs (AMD EPYC), summing to 36 s.", "r²SCAN relaxation, 2 runs (10 atoms, 7 steps): 21 s (224 k-points) and 30 s (540 k-points) on 16 vCPUs (AMD EPYC).", "r²SCAN single point with band energies (10 atoms, 256 k-points, bands at 400 k-points): 24 s on 16 vCPUs (AMD EPYC).", "r²SCAN single point with density of states (10 atoms, 108 k-points, 864-point k-mesh for the density of states): 24 s on 16 vCPUs (Intel Xeon).", "r²SCAN+SOC single point with density of states (10 atoms, 108 k-points, 864-point k-mesh for the density of states): 33 s on 16 vCPUs (AMD EPYC).", "Together these used 49 vCPU-minutes."]}}